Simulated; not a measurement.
{"formula": "Zn4BeS5", "space_group": "I-4m2", "property": "dielectric response", "method": {"name": "r²SCAN perturbation theory, at 0 K", "program": "dft", "known_error": "In our tests against measurements, in r²SCAN, electronic permittivities of main-group and closed-shell compounds were typically 4% too high (65 crystals), and static ones under 20 were 4% off (85, mostly measured at room temperature)."}, "notes": ["The indices and the reflectance, at normal incidence, hold well below the gap and above the vibrations, and the polarisability is by Clausius and Mossotti's relation. A single permittivity is a mean over directions, and the single index and the reflectance follow from the mean electronic permittivity. The principal indices are listed lowest first, and the birefringence is their spread.", "Tensors have x along a and y in the plane of a and b, and a Born tensor is that of the atom at its site's listed position, with a row for each direction of the field. An element's sites are numbered in the structure's order.", "The listed frequencies are harmonic, at Γ and transverse, with each degenerate set given once. Stability away from Γ wasn't calculated.", "The static permittivity is for a cell that keeps its shape, so it leaves out any part from a piezoelectric strain.", "The remaining notes are on the crystal's structure and ground state.", "The gap in r²SCAN is typically 20 to 30% too narrow, by our tests."], "caution": "Some of these results are doubtful; see the notes after them.", "values": {"static_permittivity": 8.39, "electronic_permittivity": 5.34, "ionic_permittivity": 3.05, "refractive_index": 2.31, "principal_refractive_indices": [2.306, 2.306, 2.319], "birefringence": 0.013, "reflectance_below_the_gap": 0.157, "electronic_polarisability_Å3_per_formula_unit": 26.1, "static_permittivity_tensor": [[8.48, 0, 0], [0, 8.48, 0], [0, 0, 8.23]], "electronic_permittivity_tensor": [[5.32, 0, 0], [0, 5.32, 0], [0, 0, 5.38]], "born_charges_e": [{"site": "Zn1", "mean": 1.95, "tensor": [[1.92, 0, 0], [0, 1.93, 0], [0, 0, 1.98]]}, {"site": "Zn2", "mean": 1.96, "tensor": [[1.94, 0, 0], [0, 1.89, 0], [0, 0, 2.04]]}, {"site": "Be", "mean": 1.87, "tensor": [[1.99, 0, 0], [0, 1.99, 0], [0, 0, 1.63]]}, {"site": "S1", "mean": -1.94, "tensor": [[-1.92, 0, 0], [0, -1.92, 0], [0, 0, -1.98]]}, {"site": "S2", "mean": -1.93, "tensor": [[-1.83, 0, 0], [0, -2.1, 0], [0, 0, -1.86]]}, {"site": "S3", "mean": -1.94, "tensor": [[-1.92, 0, 0], [0, -1.9, 0], [0, 0, -1.99]]}], "infrared_active_frequencies_cm-1": [73, 75, 91, 140, 155, 257, 284, 294, 307, 310, 315, 344, 427, 564], "permittivity_that_each_adds": [0.01, 0.0, 0.0, 0.01, 0.2, 0.39, 1.18, 0.0, 0.06, 0.46, 0.03, 0.0, 0.62, 0.09], "other_optical_frequencies_cm-1": [123, 208, 340, 353], "highest_polar_longitudinal_frequency_cm-1": 581}, "structure": {"cell": {"a": 3.726, "c": 26.625}, "sites": [["Zn", "4e", 0, 0, 0.1981], ["Zn", "4e", 0, 0, 0.4057], ["Be", "2a", 0, 0, 0], ["S", "2c", 0, 0.5, 0.25], ["S", "4f", 0, 0.5, 0.042], ["S", "4f", 0, 0.5, 0.6462]], "relaxed_in": "r²SCAN", "starting_structure": "a calculated one, made by putting other elements into a structure from the Materials Project or the Crystallography Open Database and relaxing it with the learned potential PET-OMat"}, "ground_state": {"method": "r²SCAN", "program": "dft", "energy_above_hull_meV_per_atom": 22, "magnetic_order": "none"}, "notes_on_the_results": {"notes": ["The k-mesh may be coarse for the vibrations. It wasn't refined further, since a small error in their forces would change the static permittivity by under 4%.", "Of the 3.05 that the ions add to the mean permittivity, 1.18 comes from the vibration at 284 cm⁻¹ (kinetic energy 71% S and 29% Zn), 0.62 from that at 427 cm⁻¹ (79% Be and 21% S) and 0.46 from that at 310 cm⁻¹ (75% S and 22% Zn). The lowest vibration that adds 0.1 or more is at 155 cm⁻¹ (61% S, 23% Zn and 17% Be), and adds 0.20. The polar vibrations' mean frequency, weighted by what each adds and taken over inverse squares, is 281 cm⁻¹. That leaves out those under 155 cm⁻¹, which together add only 0.03.", "The lowest optical vibration's kinetic energy is 75% Zn and 25% S, and the highest one's 87% Be and 13% S."]}, "run_times": {"this_property": ["r²SCAN DFPT Γ-point phonons, permittivity and Born charges with their ground state (10 atoms, 49 k-points, further k-points of its own for the field's response): 24 s on 16 vCPUs (AMD EPYC)."]}}